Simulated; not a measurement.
{"formula": "Cr3GaN", "space_group": "P2_1/m", "property": "electric field gradients and quadrupole couplings", "method": {"name": "r²SCAN", "program": "dft", "known_error": "In our tests on 74 crystals, none a known magnet or with a U, 83 quadrupole couplings lay typically 10% from the measured ones, but small ones can be far off, and in four salts with nearly degenerate d orbitals Fe's Mössbauer splittings were mostly 1.6 to 3 times too large."}, "notes": ["The gradients are for atoms at rest. Vzz is the tensor's principal value of largest size. A coupling is the size of eQVzz/h, for the isotope's tabulated quadrupole moment Q (Stone, IAEA, INDC(NDS)-0833, 2021). A site's number counts its element's sites in the structure's order.", "The gradients are those of the magnetic state, whose order, uneven filling of the orbitals or slight distortion can give a site a gradient or an asymmetry that the structure's symmetry forbids. Where it makes a site's atoms differ, the largest is given. An NQR line leaves out the hyperfine field of that order, which would split it.", "The remaining notes are on the crystal's structure and ground state.", "r²SCAN can give a metal moments that are too large, or that the real one lacks, and can choose the wrong order.", "r²SCAN's large moments on Cr made several metals' volumes over 5% too large in our tests."], "caution": "Some of these results are doubtful; see the notes after them.", "structure": {"cell": {"a": 2.823, "b": 8.069, "c": 5.551, "beta": 104.27}, "sites": [["Cr", "2e", 0.0817, 0.25, 0.0461], ["Cr", "4f", 0.3891, 0.0345, 0.7342], ["Ga", "2e", 0.7555, 0.25, 0.4845], ["N", "2a", 0, 0, 0]], "relaxed_in": "r²SCAN", "starting_structure": "a calculated one from the Alexandria database"}, "values": {"sites": {"Cr1": {"Vzz_1e21_V_per_m2": -4.34, "asymmetry": 0.57, "isotope": "53Cr", "quadrupole_coupling_size_MHz": 15.7, "highest_NQR_line_MHz": 8.28}, "Cr2": {"Vzz_1e21_V_per_m2": 2.48, "asymmetry": 0.7, "isotope": "53Cr", "quadrupole_coupling_size_MHz": 9.0, "highest_NQR_line_MHz": 4.86}, "Ga": {"Vzz_1e21_V_per_m2": 6.98, "asymmetry": 0.8, "Vzz_axis": "along a (towards a neighbouring Ga)", "isotope": "69Ga", "quadrupole_coupling_size_MHz": 28.9, "highest_NQR_line_MHz": 15.9}, "N": {"Vzz_1e21_V_per_m2": 0.33, "asymmetry": 0.67, "isotope": "14N", "quadrupole_coupling_size_MHz": 0.161, "highest_NQR_line_MHz": 0.148}}}, "ground_state": {"method": "r²SCAN", "program": "dft", "energy_above_hull_meV_per_atom": 62, "magnetic_order": "antiferromagnetic"}, "notes_on_the_results": {"notes": ["By Löwdin's projections, Ga's p orbital along the axis of Vzz holds 0.73 electrons, and the two across it 0.94 each on average. These counts move charge from anions to cations, so they compare only between sites with like neighbours, and to about 0.03 electron. In our tests such counts followed large changes of a gradient, but not always those of about 10%.", "At Cr1, Cr2 and N, a coarser mesh of k-points may change the gradient by up to a quarter, or by 0.04 × 10²¹ V/m² where it is small.", "The remaining notes are on the crystal's structure and ground state.", "The crystal's relaxation began in space group Cmcm with 10 atoms in the primitive cell, and didn't keep that symmetry.", "Another structure of this formula, one from the Materials Project in space group P-4m2, lies 18 meV per atom below the crystal.", "Against the structure on which the magnetic orders were first compared, the lowest one's relaxation strains the crystal by up to 3.1% and shifts atoms by up to 0.18 Å."]}, "run_times": {"this_property": ["r²SCAN single point with electric field gradients, 2 runs (20 atoms, spin-polarised): 49 s (360 k-points) and 1.7 min (720 k-points) on 16 vCPUs (AMD EPYC).", "r²SCAN single point (20 atoms, 360 k-points, spin-polarised): 2.7 min on 16 vCPUs (Intel Xeon).", "Together these used 84 vCPU-minutes."]}}